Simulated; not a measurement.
{"formula": "Ba3FeGe5O14", "space_group": "C2", "property": "band gap", "method": {"name": "HSE06, without phonons or spin–orbit coupling", "program": "dft", "known_error": "In our tests on 44 magnetic insulators of 3d metals, HSE06 missed the measured gap, mostly an edge of absorption, by 0.7 eV on average, and was usually too wide."}, "notes": ["Those differ slightly, which adds to the error of any difference between the runs, and can by itself fail a check.", "The remaining notes are on the crystal's structure and ground state.", "The crystal's structure is within 0.1 Å of space group P321.", "r²SCAN+U can choose the wrong magnetic order, or give one to a crystal that really has none.", "With a U, an order of the d orbitals can distort a crystal far more than it really does."], "caution": "The crystal's structure or ground state is in some doubt; see the notes after the results.", "structure": {"cell": {"a": 14.753, "b": 8.487, "c": 5.372, "beta": 90.23}, "sites": [["Ba", "2a", 0, 0, 0], ["Ba", "4c", 0.2061, 0.3806, 0.9998], ["Fe", "2a", 0, 0.5851, 0], ["Ge", "2b", 0, 0.3392, 0.5], ["Ge", "4c", 0.1251, 0.7109, 0.4986], ["Ge", "4c", 0.1664, 0.0871, 0.5052], ["O", "4c", 0.0558, 0.7566, 0.2519], ["O", "4c", 0.0578, 0.4178, 0.2527], ["O", "4c", 0.0797, 0.2006, 0.6489], ["O", "4c", 0.1141, 0.5817, 0.7412], ["O", "4c", 0.153, 0.8996, 0.6492], ["O", "4c", 0.1665, 0.0866, 0.1884], ["O", "4c", 0.2336, 0.661, 0.3494]], "relaxed_in": "r²SCAN+U (U = 2.5 eV on Fe)", "starting_structure": "a calculated one from the Materials Project"}, "values": {"band_gap_eV": 1.89, "gap_type": "direct", "valence_top_at": "Γ", "conduction_bottom_at": "Γ", "least_direct_gap_eV": 1.89, "sizes_of_the_largest_moments_within_atomic_spheres_μB": {"Fe": 3.51}}, "ground_state": {"method": "r²SCAN+U", "program": "dft", "energy_above_hull_meV_per_atom": 11, "band_gap_eV": 1.4, "magnetic_order": "ferromagnetic", "kind_of_order_is_decided_in_this_method": false}, "notes_on_the_results": {"notes": ["Both edges belong to the minority spin.", "The remaining notes are on the crystal's structure and ground state.", "The crystal's relaxation began in space group P321 with 23 atoms in the primitive cell, and didn't keep that symmetry.", "The magnetic order is undecided, since the lowest states are too close to rank with confidence.", "The gap depends on the order: in r²SCAN+U and on the same k-points, another state, with opposed spins and no net moment, has a gap that is 0.07 eV wider."]}, "run_times": {"this_property": ["HSE06 single point with band energies (23 atoms, 30 k-points, bands at 4 k-points, spin-polarised): 2.8 min on 16 vCPUs (AMD EPYC).", "PBEsol+U single point, 2 runs (23 atoms, 9 k-points, spin-polarised): 14 to 27 s each on 4 vCPUs (AMD EPYC).", "PBEsol+U search for the lowest filling of the orbitals (23 atoms, 9 k-points, spin-polarised, light settings): 49 s on 4 vCPUs (AMD EPYC).", "HSE06 single point with band energies (23 atoms, 30 k-points, bands at 4 k-points, spin-polarised): 9.6 min on 16 vCPUs (AMD EPYC).", "Together these used 3.4 vCPU-hours."]}}